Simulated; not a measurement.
{"formula": "MnSnVF6", "space_group": "P-31c", "property": "magnetic ordering temperature, exchange couplings and magnons", "method": {"name": "r²SCAN+U (U = 1.7 eV on Mn and 1 eV on V) fit to collinear orders' energies, with a classical Monte Carlo", "program": "The DFT code and UppASD 6.0.2", "known_error": "On oxides and fluorides with a U it was mostly too low, and came within a quarter of the measured ordering temperature for 7 of 9 in our first test but only 1 of 11 in a second, where it gave 0.1 to 2 times the measured one, and it was far too high for a ferromagnetic iodide."}, "notes": ["These values belong to the calculated collinear order, which may well not be the real one, and another order would have others.", "The couplings are from the energies of collinear orders, with the relaxed crystal held. 12 runs were made, in cells of up to 36 atoms. The k-meshes have 16 to 48 points.", "In a ferrimagnet the Curie–Weiss temperature describes only the susceptibility far above the transition, and says little about the transition itself.", "The Curie–Weiss temperature is much rougher than an ordering temperature, and can have the wrong sign where couplings compete.", "A coupling's neighbours are the number of such pairs that an atom of its first site has, on average.", "With a U the couplings and magnons may still be too strong. Classical spins order too low, which can hide that in the temperature.", "The values leave out spin–orbit coupling.", "The remaining notes are on the crystal's structure and ground state.", "In our tests on five chlorides and bromides, the gap in r²SCAN with a U was up to 1.5 eV too narrow. We have tested no fluoride, whose gap may be several eV too narrow.", "r²SCAN+U can choose the wrong magnetic order, or give one to a crystal that really has none."], "caution": "The crystal's structure or ground state is in some doubt; see the notes after the results.", "structure": {"cell": {"a": 5.51, "c": 10.173}, "sites": [["Mn", "2c", "1/3", "2/3", 0.25], ["Sn", "2b", 0, 0, 0], ["V", "2d", "2/3", "1/3", 0.25], ["F", "12i", 0.0049, 0.3569, 0.6395]], "relaxed_in": "r²SCAN+U (U = 1.7 eV on Mn and 1 eV on V)", "starting_structure": "a calculated one from the Alexandria database"}, "values": {"curie_temperature_K": 15, "mean_field_temperature_K": 33, "curie_weiss_temperature_K": -28, "model_keeps_the_order": true, "magnon_bandwidth_meV": 5.7, "spin_wave_stiffness_meV_Å2": 16, "exchange_stiffness_pJ_per_m": 0.09, "mean_spins_with_what_they_induce_μB": {"Mn": 5.0, "V": 3.0}, "chief_couplings": [{"pair": "Mn–V", "distance_Å": 3.18, "neighbours": 3, "spins": "opposed", "J_meV": -2.79}, {"pair": "V–V", "distance_Å": 6.0, "neighbours": 6, "spins": "parallel", "J_meV": 0.03}]}, "ground_state": {"method": "r²SCAN+U", "program": "dft", "energy_above_hull_meV_per_atom": 83, "magnetic_order": "ferrimagnetic", "kind_of_order_is_decided_in_this_method": false}, "notes_on_the_results": {"notes": ["They are fitted to E = −Σ J e·e over pairs of unit vectors, so a positive J favours parallel spins. There are 7 couplings, out to 6.4 Å, which take in those of longer bonds. Of the couplings, 5 are too small to tell from none, and taken as none. The fit misses the energies by 0.03 meV per spin, where those energies span 8.4 meV per spin.", "All of one atom's couplings add up to: Mn +8.36, V +8.53 meV. In such a sum each counts as positive where it favours this order. In the model, parallel spins lie 8.4 meV per spin above this order, with the structure held.", "In the model this order is stable against every small turn, so no spiral, canting or other order lies lower.", "The magnons are from linear spin-wave theory without anisotropy. Their stiffness is the geometric mean of three principal values that run from 2.2 to 42 meV Å².", "With the same couplings, quantum spins that all had one S would have mean-field and Curie–Weiss temperatures (S + 1)/S times as large as these classical ones. But the model's moments differ in size, and if the real spins do too, no such factor holds.", "The remaining notes are on the crystal's structure and ground state.", "The magnetic order is undecided, since the lowest states are too close to rank with confidence.", "The gap depends on the order: in r²SCAN+U and on the same k-points, another state, with opposed spins and no net moment, has a gap that is 0.11 eV wider."]}, "run_times": {"this_property": ["r²SCAN+U single point, 5 runs (18 atoms, 48 k-points, spin-polarised): 13 to 23 s each on 4 vCPUs (AMD EPYC), summing to 93 s.", "r²SCAN+U single point, 7 runs (36 atoms, 16 k-points, spin-polarised): 11 to 26 s each on 16 vCPUs (AMD EPYC), summing to 1.8 min.", "UppASD, classical Heisenberg Monte Carlo temperature scan with the model's ground state and spin waves (4 spins and 12 couplings per cell, supercells of some thousands of spins): 40 s on 16 vCPUs (AMD EPYC).", "Together these used 45 vCPU-minutes."]}}